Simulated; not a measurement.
{"formula": "Ta3NbGa2B2", "space_group": "P3m1", "property": "optical response and colour of a metal", "method": {"name": "r²SCAN", "program": "dft", "known_error": "In our tests on 21 metals, its reflectance near 633 nm missed the measured one by 4 percentage points in the median, but by 19 to 28 in copper, TiN and AuAl₂, and in an earlier test by 38 in VN."}, "notes": ["The spectrum is that of independent particles, without local fields or spin–orbit coupling. The free electrons' damping isn't calculated, but taken as 0.1 eV. The transitions between bands are smeared by 0.1 eV, and their lifetimes, which would smooth peaks and dips, are left out.", "A reflectance is a flat surface's at normal incidence, and the colour is that of its mirror reflection in daylight. They and ε are means over polarisations. The film is free-standing and has that mean ε, and the sunlight is AM1.5G. The sphere is far smaller than the wavelength, and a value for a range is a mean over photon energy. The dip is the lowest clear local minimum from 390 to 750 nm, and its place is only rough.", "The lowest plasmon is taken as the first energy at which ε₁ rises through zero with an ε₂ under 2, or under 5 if that zero is sharp. The strongest peak of energy loss can lie far higher. Over 8 eV ε₁ often grazes zero, so the plasmon can be many eV wide, and another zero could have counted. Its energy hasn't been tested against measurement."], "structure": {"cell": {"a": 3.189, "c": 13.546}, "sites": [["Ta", "1a", 0, 0, 0], ["Ta", "1a", 0, 0, 0.3144], ["Ta", "1b", "1/3", "2/3", 0.4985], ["Nb", "1b", "1/3", "2/3", 0.8145], ["Ga", "1a", 0, 0, 0.6565], ["Ga", "1b", "1/3", "2/3", 0.1572], ["B", "1c", "2/3", "1/3", 0.4065], ["B", "1c", "2/3", "1/3", 0.9075]], "relaxed_in": "r²SCAN", "starting_structure": "a calculated one from the Open Quantum Materials Database"}, "values": {"unscreened_plasma_energy_of_free_electrons_eV": 3.74, "polarisation_of_plasmon_and_onset": "none, as they are those of the mean ε", "lowest_plasmon_eV": 20.32, "interband_onset_eV": null, "reflectance_percent": {"450 nm": 44, "550 nm": 46, "633 nm": 48, "650 nm": 48}, "permittivity_at_633_nm": {"ε1": 6.0, "ε2": 18}, "dip_in_reflectance": {"wavelength_nm": 460, "reflectance_percent": 43}, "interband_ε2": {"0.5 eV": 30, "0.75 eV": 27, "1 eV": 25, "1.25 eV": 25, "1.5 eV": 22, "2 eV": 18, "3 eV": 18, "5 eV": 12}, "colour_CIELAB": {"L*": 74, "a*": 1, "b*": 2, "C*": 3}, "sunlight_absorbed_by_an_opaque_piece_percent": 49, "daylight_through_a_10_nm_film_percent": 26, "width_of_hyperbolic_range_eV": 0.0, "absorption_of_a_small_sphere_in_water_um2_per_um3": {"400 to 700 nm": 11, "700 to 1350 nm": 5.3}, "mean_interband_ε2_from_800_to_2500_nm": 26}, "ground_state": {"method": "r²SCAN", "program": "dft", "energy_above_hull_meV_per_atom": 102, "magnetic_order": "none"}, "notes_on_the_results": {"notes": ["The free electrons' plasma energy is 3.74 eV (3.7 across c and 3.8 along c). The mean ε₁ first rises through zero at 0.78 eV, but with an ε₂ of 30 that is too damped to count as a plasmon. The lowest zero that is sharp, or has little loss, is the plasmon at 20.32 eV.", "Up to 8 eV, the mean ε₂ of the transitions between bands has a local peak of 18 at 3.5 eV. It is already over 1 at 0.3 eV, the lowest energy that is looked at, so no onset is given. A clear window, in which it stays under 1 just above the plasmon, is looked for only where the plasmon lies under 5 eV.", "At 633 nm, depending on the polarisation, it reflects 49% across c and 45% along c, a contrast of 4 points.", "The absorption of a small sphere of it in water has no strong, clear peak between 0.5 and 5 eV, but rises to 40 μm² per μm³ by 5 eV. The sphere's plasmon needs ε₁ near −3.5 and a small ε₂.", "From 5.45 eV to 6.15 eV, ε₁ is negative for one polarisation and positive for another, and that is the widest of several such stretches. But to count as hyperbolic it has to be larger in size than ε₂ in both, and no such range is 0.05 eV wide. Within that stretch it comes nearest at 5.62 eV, where ε is −1.9 + 12i across c and 1.8 + 12i along c."]}, "run_times": {"this_property": ["r²SCAN single point with independent-particle optics (8 atoms, 784 k-points, 101 bands, k·p interpolation between the k-points): 84 s on 4 vCPUs (AMD EPYC)."]}}